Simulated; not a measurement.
{"material": "amorphous SiO₂/largely crystalline HfO₂ with an oxide layer of 50% Lu and 50% Mo", "family": "dipole layers between amorphous silica and largely crystalline hafnia", "design": {"dopant": "Lu", "codopant": "Mo", "share": 50}, "added_cations_1e14_per_cm2": {"Lu": 3.63, "Mo": 3.63}, "method": "Learned potentials made this structure. NEP89 quenched the two films, and PET-MAD relaxed them, and then, with every mass set to 25 u, melted the middle of the stack at 5000 K, held it at 3200 K for 4.5 ps, cooled it to 1400 K in 9 ps and then to 100 K, and relaxed it. r²SCAN at 500 eV (PAW, Γ point, dipole correction) then relaxed it for up to 12 steps, towards 0.12 eV/Å. Atoms tagged 0 stayed where the potentials put them, and those tagged 2 moved as one body. The undoped stacks' and crystalline oxides' values were calculated beforehand in the DFT code, with the same PAW files. A threshold shift is the vacuum step of a blank, which is the same stack with a layer of HfO₂, less this stack's.", "check_against_measurements": "This method missed its check: for six elements, differences between mean shifts were 0.32 V off, where 0.25 was allowed and predicting no change gives 0.44. That supports a large change's direction, and not its size. The other quantities are unchecked. No measured shift was compared for Lu. No measured shift was compared for Mo.", "limits": "There is no silicon channel, gate metal or fixed charge, and the layer was put at the interface by hand. The potentials have no explicit long-range electrostatics. PET-MAD's energies favour large dipoles more than r²SCAN's do, so it probably exaggerates differences between layers. The slab's free faces can set its gap. The melt's height is fixed by an assumed volume for each oxide, which the added thickness mostly repeats.", "note": "This is one small glass. Its step scatters from glass to glass by 0.6 to 1.2 V, depending on the layer, so only the mean of many is a prediction. A state's shares are as the DFT code divides it among the atoms, and another division would give other shares.", "zero_of_the_shifts": "The blank only adds HfO₂ to HfO₂, which should shift nothing, yet its vacuum step lies 0.26 ± 0.05 V from that of the stack with no layer, for an unknown cause. So the zero of these shifts is unsure by about that much, and those from the blank were mostly more negative than the measured ones. This layer's mean shift is negative from the blank and positive from the stack with no layer, so the calculation doesn't show which way it moves a threshold.", "threshold_shift_of_all_cells_V": {"mean": -0.122, "standard_error": 0.081, "cells": 127, "mean_from_the_stack_with_no_layer": 0.147}, "r2SCAN": {"vacuum_step_hafnia_less_silica_eV": -2.448, "slab_gap_eV": 1.426, "highest_filled_state_shares": {"O": 0.93, "Si": 0.03, "Hf": 0.0, "Lu": 0.04, "Mo": 0.0}, "lowest_empty_state_shares": {"O": 0.37, "Si": 0.0, "Hf": 0.04, "Lu": 0.0, "Mo": 0.58}, "threshold_shift_V": 1.303, "largest_force_left_eV_per_angstrom": 0.097, "dopants": {"Lu": {"effective_coordination_number": 5.02, "oxygen_bond_angstrom": 2.184, "share_of_its_oxygens_on_Si": 0.63, "share_of_its_oxygens_on_Hf": 0.32}, "Mo": {"effective_coordination_number": 4.06, "oxygen_bond_angstrom": 1.785, "share_of_its_oxygens_on_Si": 0.06, "share_of_its_oxygens_on_Hf": 0.59}}, "Si_O_Si_bridges": 41, "oxygens_on_one_Si": 14, "O_O_bonds": 0}, "structure_from_the_learned_potentials": {"cell_angstrom": [10.5, 10.5, 30.0], "elements": "O O O O O O O O O Si O O Si Si O Si Si Si O O O O O O O Si O O O O O Si O O O O O O O O O O Si Si Si O Si O O O Si O O O Si Si O O Si Si Si O Si O Si Si O O Si O Si Si O Hf O O Hf Hf Hf O O Hf Hf O O O O Hf O O O O Hf Hf Hf Hf Hf O O O O Hf Hf O O O Hf O Hf O O O Hf Hf O O Hf O O Hf O Hf O O O Hf Hf O O O O O O Hf O O O O O O O O O O O O Lu O O Mo Lu Mo O O Mo O O O O Lu O Lu O O Mo O O O O O", "tags": "01101110110101000101001000100111001000011100110111111101000100000100111121112212122111121122111111222112222212221121222222121221111122122212111111111111111111111111111111", "positions_angstrom": [[2.528, 2.356, 7.92], [2.049, 7.73, 11.072], [0.884, 1.282, 12.653], [9.384, 2.866, 5.647], [3.427, 1.197, 18.631], [0.767, 8.567, 13.163], [8.02, 2.07, 12.781], [5.701, 1.542, 8.305], [4.977, 1.558, 10.827], [2.416, 8.528, 9.704], [9.777, 0.232, 5.916], [10.024, 8.401, 10.708], [1.121, 2.605, 8.694], [8.797, 10.337, 15.168], [4.651, 5.591, 5.377], [5.046, 5.304, 8.531], [5.757, 1.38, 6.692], [10.277, 9.714, 9.772], [10.267, 6.33, 7.732], [9.823, 2.968, 11.132], [6.161, 8.542, 8.034], [0.676, 4.146, 8.537], [5.976, 5.709, 15.844], [8.3, 8.687, 6.365], [2.06, 7.514, 8.518], [2.782, 2.344, 6.301], [3.936, 8.995, 9.515], [6.246, 7.569, 5.591], [6.214, 5.723, 7.499], [8.141, 4.539, 12.083], [1.392, 9.787, 9.532], [0.589, 7.745, 11.82], [2.756, 3.814, 5.613], [6.211, 10.37, 6.218], [7.307, 2.601, 10.281], [10.495, 1.789, 7.852], [9.468, 9.701, 8.371], [2.093, 6.323, 6.208], [4.251, 1.66, 6.079], [6.215, 8.729, 10.718], [1.436, 2.104, 10.174], [10.379, 6.273, 12.034], [6.706, 8.83, 6.538], [8.045, 3.649, 6.233], [5.416, 7.275, 15.756], [3.494, 10.431, 12.658], [3.29, 5.213, 6.196], [8.862, 10.144, 19.159], [2.345, 5.012, 12.405], [4.976, 6.615, 9.489], [4.478, 1.117, 12.329], [5.325, 3.95, 9.418], [9.844, 0.501, 10.624], [7.838, 6.9, 12.178], [1.117, 7.121, 7.246], [8.275, 2.999, 11.502], [1.428, 1.684, 5.652], [7.371, 4.934, 5.405], [9.78, 4.975, 8.498], [0.303, 1.668, 11.255], [6.162, 5.963, 5.894], [6.855, 2.518, 6.257], [9.676, 9.382, 6.8], [8.59, 4.231, 7.673], [10.389, 1.69, 6.22], [5.387, 8.229, 9.454], [3.717, 4.89, 7.726], [0.492, 8.458, 6.555], [8.913, 5.902, 11.452], [9.075, 5.488, 9.888], [5.787, 2.407, 9.687], [6.969, 1.862, 13.982], [3.511, 9.071, 24.623], [0.097, 4.182, 19.199], [7.501, 2.791, 20.304], [3.407, 5.43, 20.926], [1.762, 2.67, 24.193], [1.762, 7.919, 24.19], [5.205, 3.876, 16.167], [7.014, 6.63, 24.559], [1.804, 3.054, 19.857], [3.511, 5.255, 23.092], [5.262, 7.918, 24.191], [10.087, 3.752, 17.139], [0.102, 0.305, 21.018], [6.971, 0.268, 21.034], [8.806, 5.477, 14.985], [0.016, 0.006, 23.092], [10.333, 0.408, 15.216], [10.483, 5.363, 20.838], [0.01, 3.821, 24.616], [5.261, 9.386, 22.803], [1.766, 1.04, 20.162], [5.236, 0.962, 20.23], [3.515, 4.122, 19.36], [10.494, 8.843, 18.388], [7.276, 9.107, 18.204], [7.009, 5.486, 20.973], [0.013, 6.631, 24.559], [3.513, 1.381, 24.565], [1.763, 4.134, 22.801], [5.252, 6.89, 20.571], [2.08, 6.944, 16.991], [8.764, 9.389, 22.799], [1.764, 1.408, 22.611], [8.765, 6.66, 22.605], [8.762, 2.668, 24.186], [0.013, 9.073, 24.617], [8.786, 1.07, 20.499], [7.009, 3.819, 24.612], [5.259, 1.406, 22.605], [7.013, 1.379, 24.556], [8.736, 6.796, 20.307], [1.875, 6.961, 20.432], [5.262, 6.657, 22.607], [5.069, 2.971, 19.922], [5.26, 2.669, 24.186], [8.761, 4.138, 22.798], [8.768, 1.41, 22.603], [0.012, 5.254, 23.091], [1.765, 6.656, 22.608], [7.012, 0.003, 23.09], [2.795, 10.235, 15.94], [3.512, 3.822, 24.619], [1.24, 5.591, 15.688], [7.011, 5.255, 23.091], [3.512, 0.004, 23.096], [1.91, 8.058, 18.709], [3.72, 4.03, 17.444], [6.886, 7.936, 20.019], [6.225, 8.181, 16.81], [1.73, 5.513, 18.719], [1.765, 9.383, 22.799], [8.763, 7.921, 24.187], [3.632, 7.938, 20.57], [3.512, 6.63, 24.563], [0.012, 1.38, 24.562], [5.26, 4.136, 22.796], [3.466, 0.278, 20.945], [7.013, 9.071, 24.616], [10.496, 7.905, 20.362], [3.754, 2.518, 12.825], [1.694, 2.163, 16.525], [8.58, 4.983, 19.118], [6.668, 3.608, 17.733], [5.324, 5.412, 19.137], [1.63, 10.291, 13.819], [0.021, 3.386, 14.363], [5.855, 7.544, 14.188], [3.127, 1.196, 16.824], [6.937, 5.556, 13.751], [6.871, 4.167, 19.412], [8.843, 7.6, 18.45], [3.745, 4.496, 14.837], [3.732, 4.327, 13.058], [7.78, 1.192, 15.22], [0.574, 8.092, 16.627], [0.949, 0.234, 18.408], [3.83, 7.3, 16.134], [6.841, 8.726, 12.681], [5.837, 0.872, 13.297], [10.18, 1.427, 17.134], [4.577, 1.858, 16.033], [5.195, 5.127, 12.472], [10.26, 4.61, 15.482], [8.691, 9.897, 16.771], [9.86, 2.319, 19.275], [6.404, 3.321, 14.476], [5.94, 0.011, 18.661], [8.309, 9.445, 13.964]]}, "structure_after_r2SCAN": {"cell_angstrom": [10.5, 10.5, 30.0], "elements": "O O O O O O O O O Si O O Si Si O Si Si Si O O O O O O O Si O O O O O Si O O O O O O O O O O Si Si Si O Si O O O Si O O O Si Si O O Si Si Si O Si O Si Si O O Si O Si Si O Hf O O Hf Hf Hf O O Hf Hf O O O O Hf O O O O Hf Hf Hf Hf Hf O O O O Hf Hf O O O Hf O Hf O O O Hf Hf O O Hf O O Hf O Hf O O O Hf Hf O O O O O O Hf O O O O O O O O O O O O Lu O O Mo Lu Mo O O Mo O O O O Lu O Lu O O Mo O O O O O", "tags": "01101110110101000101001000100111001000011100110111111101000100000100111121112212122111121122111111222112222212221121222222121221111122122212111111111111111111111111111111", "positions_angstrom": [[2.528, 2.356, 7.92], [2.018, 7.727, 11.07], [0.887, 1.304, 12.639], [9.384, 2.866, 5.647], [3.338, 1.276, 18.489], [0.73, 8.545, 13.157], [7.978, 2.06, 12.711], [5.701, 1.542, 8.305], [4.997, 1.56, 10.8], [2.398, 8.528, 9.702], [9.777, 0.232, 5.916], [9.998, 8.407, 10.702], [1.121, 2.605, 8.694], [8.747, 10.337, 15.061], [4.651, 5.591, 5.377], [5.046, 5.304, 8.531], [5.757, 1.38, 6.692], [10.264, 9.723, 9.771], [10.267, 6.33, 7.732], [9.825, 2.984, 11.126], [6.161, 8.542, 8.034], [0.676, 4.146, 8.537], [5.834, 5.722, 15.701], [8.3, 8.687, 6.365], [2.06, 7.514, 8.518], [2.782, 2.344, 6.301], [3.913, 9.003, 9.506], [6.246, 7.569, 5.591], [6.214, 5.723, 7.499], [8.108, 4.543, 12.045], [1.38, 9.793, 9.55], [0.553, 7.74, 11.802], [2.756, 3.814, 5.613], [6.211, 10.37, 6.218], [7.324, 2.615, 10.222], [10.495, 1.789, 7.852], [9.468, 9.701, 8.371], [2.093, 6.323, 6.208], [4.251, 1.66, 6.079], [6.199, 8.777, 10.65], [1.438, 2.096, 10.172], [10.329, 6.278, 12.046], [6.706, 8.83, 6.538], [8.045, 3.649, 6.233], [5.296, 7.289, 15.611], [3.481, 10.386, 12.581], [3.29, 5.213, 6.196], [8.748, 10.142, 19.012], [2.286, 4.934, 12.085], [4.963, 6.622, 9.484], [4.453, 1.088, 12.263], [5.317, 3.955, 9.427], [9.828, 0.511, 10.625], [7.776, 6.911, 12.113], [1.117, 7.121, 7.246], [8.27, 3.007, 11.454], [1.428, 1.684, 5.652], [7.371, 4.934, 5.405], [9.78, 4.975, 8.498], [0.295, 1.678, 11.24], [6.162, 5.963, 5.894], [6.855, 2.518, 6.257], [9.676, 9.382, 6.8], [8.59, 4.231, 7.673], [10.389, 1.69, 6.22], [5.357, 8.233, 9.418], [3.717, 4.89, 7.726], [0.492, 8.458, 6.555], [8.876, 5.915, 11.424], [9.063, 5.5, 9.874], [5.796, 2.416, 9.661], [6.924, 1.858, 13.901], [3.395, 9.074, 24.432], [0.015, 4.195, 19.016], [7.384, 2.771, 20.023], [3.303, 5.438, 20.743], [1.646, 2.673, 24.001], [1.646, 7.922, 23.999], [5.03, 3.905, 15.938], [6.898, 6.633, 24.368], [1.699, 3.087, 19.694], [3.395, 5.258, 22.901], [5.146, 7.921, 24.0], [9.995, 3.79, 16.969], [-0.009, 0.314, 20.838], [6.854, 0.288, 20.855], [8.662, 5.528, 14.884], [-0.101, 0.008, 22.9], [10.279, 0.401, 15.11], [10.348, 5.352, 20.653], [-0.106, 3.824, 24.425], [5.144, 9.388, 22.612], [1.65, 1.072, 19.993], [5.124, 0.993, 20.049], [3.417, 4.119, 19.175], [10.385, 8.883, 18.228], [7.163, 9.122, 18.038], [6.881, 5.474, 20.779], [-0.103, 6.634, 24.368], [3.397, 1.384, 24.374], [1.646, 4.138, 22.61], [5.14, 6.89, 20.38], [1.959, 7.007, 16.809], [8.648, 9.392, 22.608], [1.648, 1.411, 22.42], [8.649, 6.663, 22.413], [8.646, 2.671, 23.994], [-0.103, 9.076, 24.425], [8.672, 1.081, 20.309], [6.893, 3.822, 24.421], [5.142, 1.409, 22.414], [6.897, 1.382, 24.364], [8.622, 6.81, 20.117], [1.766, 6.966, 20.244], [5.146, 6.66, 22.416], [4.957, 3.006, 19.779], [5.144, 2.672, 23.995], [8.645, 4.141, 22.606], [8.651, 1.412, 22.412], [-0.105, 5.257, 22.899], [1.648, 6.66, 22.416], [6.896, 0.006, 22.899], [2.739, 10.224, 15.876], [3.396, 3.825, 24.427], [1.104, 5.655, 15.53], [6.895, 5.258, 22.899], [3.396, 0.007, 22.905], [1.798, 8.083, 18.545], [3.59, 3.98, 17.265], [6.777, 7.943, 19.852], [6.093, 8.184, 16.682], [1.628, 5.541, 18.538], [1.649, 9.386, 22.608], [8.647, 7.924, 23.996], [3.526, 7.94, 20.393], [3.396, 6.633, 24.371], [-0.104, 1.383, 24.371], [5.143, 4.139, 22.605], [3.352, 0.295, 20.763], [6.896, 9.074, 24.424], [10.382, 7.901, 20.197], [3.709, 2.478, 12.758], [1.616, 2.181, 16.333], [8.443, 5.003, 18.904], [6.516, 3.629, 17.525], [5.204, 5.428, 18.925], [1.614, 10.273, 13.767], [-0.125, 3.476, 14.159], [5.75, 7.562, 14.06], [3.053, 1.233, 16.681], [6.819, 5.564, 13.608], [6.762, 4.191, 19.18], [8.743, 7.605, 18.281], [3.587, 4.559, 14.637], [3.634, 4.297, 12.858], [7.749, 1.206, 15.143], [0.471, 8.168, 16.456], [0.854, 0.267, 18.246], [3.71, 7.34, 15.964], [6.768, 8.772, 12.6], [5.8, 0.845, 13.25], [10.123, 1.487, 16.95], [4.483, 1.856, 15.833], [5.115, 5.083, 12.312], [10.132, 4.666, 15.315], [8.612, 9.855, 16.64], [9.781, 2.34, 19.121], [6.329, 3.317, 14.36], [5.842, 0.044, 18.489], [8.273, 9.459, 13.855]]}, "run_times": ["melt and quench of 2 cells with the learned potential PET-MAD, 64 runs (170 atoms): 2,502 to 6,261 s each on 4 vCPUs (AMD EPYC, Intel Xeon).", "r²SCAN relaxation, 128 runs (170 atoms): 121 to 1,230 s each on 16 vCPUs (AMD EPYC, Intel Xeon).", "HSE06 single point, 4 runs (170 atoms): 420 to 879 s each on 16 vCPUs (AMD EPYC)."]}